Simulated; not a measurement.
{"formula": "Mn8O13F3", "space_group": "P1", "property": "orbital make-up of the electronic states", "method": {"name": "r²SCAN+U (U = 1.7 eV on Mn), with Löwdin's projections of the states", "program": "our DFT code", "known_error": "In our tests on eleven compounds of Cr to Ni, VASP's U, which acts on other orbitals than our DFT code's, gave the d states 1 to 9 points more of the valence edge, in one made the lowest empty state another band's, and moved the d states' centre up by up to 0.4 eV and the anion's p down by up to 0.6 in the five where those were compared, while another choice of orbitals often changes a share by 10 to 60% of itself."}, "notes": ["Our DFT code projects the states on free atoms' orbitals, made orthogonal by Löwdin's method, and our own script averages over energy, so counts and shares are approximate.", "A shell's centre is the mean energy of the middle 80% of its filled states, over all its element's atoms, and its marks are the means around their 10% and 90% points. Its count includes its share of the bonds, so a formally empty shell has one too.", "What a shell has below the lowest energy that is counted, as in the 2s bands of N, O and F, is left out, so its count can be short.", "Energies are from the Fermi level, and states are counted down to −12 eV. A shell may have gaps between its marks, so its centre is a mean and needn't be a level. Weight in a distant band can pull a mark far out, and the centre too.", "The U lowers the filled states of the shell that it acts on and raises the empty ones, so these figures depend on its size.", "Densities of states are of both spins, and are converged to about 5%, except beside narrow peaks and in dips. Those at the Fermi level are averaged over about 0.1 eV, so beside a steep edge they take in its tail.", "The rest of the states lies in shells that aren't named, such as most elements' outer s, or in no orbital, as between the atoms. Most metals' empty p shells aren't projected on, so their neighbours' counts and shares take in part of that weight.", "The remaining notes are on the crystal's structure and ground state.", "r²SCAN+U can choose the wrong magnetic order, or give one to a crystal that really has none."], "caution": "The crystal's structure or ground state is in some doubt; see the notes after the results.", "structure": {"cell": {"a": 4.445, "b": 5.448, "c": 9.757, "alpha": 88.75, "beta": 88.34, "gamma": 87.21}, "sites": [["Mn", "1a", 0, 0, 0], ["Mn", "1a", -0.0013, 0.7109, 0.7531], ["Mn", "1a", 0.0127, 0.0106, 0.4907], ["Mn", "1a", 0.0455, 0.7318, 0.2469], ["Mn", "1a", 0.51, 0.2074, 0.2454], ["Mn", "1a", 0.5123, 0.5128, 0.5041], ["Mn", "1a", 0.5287, 0.534, 0.0032], ["Mn", "1a", 0.539, 0.2224, 0.7467], ["O", "1a", 0.2363, 0.7495, 0.9079], ["O", "1a", 0.2454, 0.97, 0.1532], ["O", "1a", 0.2661, 0.7579, 0.4127], ["O", "1a", 0.2885, 0.4851, 0.1651], ["O", "1a", 0.288, 0.4755, 0.6641], ["O", "1a", 0.2946, 0.2554, 0.4163], ["O", "1a", 0.7473, 0.2469, 0.0812], ["O", "1a", 0.7524, 0.4889, 0.8356], ["O", "1a", 0.7631, 0.256, 0.5792], ["O", "1a", 0.7783, 0.976, 0.8346], ["O", "1a", 0.7845, 0.7548, 0.5838], ["O", "1a", 0.7994, 0.7621, 0.0946], ["O", "1a", 0.8039, 0.9862, 0.3348], ["F", "1a", 0.2402, 0.9754, 0.6584], ["F", "1a", 0.2658, 0.2353, 0.9093], ["F", "1a", 0.7684, 0.5002, 0.3389]], "relaxed_in": "r²SCAN+U (U = 1.7 eV on Mn)", "starting_structure": "a calculated one from the Materials Project"}, "values": {"filled_shells": {"Mn 3d": {"electrons_per_atom": 4.8, "centre_eV": -4.49, "lower_mark_eV": -6.9, "upper_mark_eV": -1.6}, "O 2p": {"electrons_per_atom": 4.9, "centre_eV": -3.68, "lower_mark_eV": -6.4, "upper_mark_eV": -1.2}, "F 2p": {"electrons_per_atom": 5.6, "centre_eV": -5.8, "lower_mark_eV": -7.4, "upper_mark_eV": -3.4}}, "states_at_the_fermi_level_per_eV_per_atom": 0.042, "mean_states_per_eV_per_atom_in_ranges_from_the_fermi_level": {"−1.5 to 0 eV": 0.4, "−0.3 to 0 eV": 0.2, "0 to 0.3 eV": 0.036, "0 to 1.5 eV": 0.13}, "shares_at_the_fermi_level_percent": {"Mn 3d": 47, "O 2p": 43, "F 2p": 5, "the rest": 6}, "states_at_the_fermi_level_per_eV_per_atom_of_its_element": {"Mn 3d": 0.058, "O 2p": 0.033, "F 2p": 0.016}}, "ground_state": {"method": "r²SCAN+U", "program": "our DFT code", "energy_above_hull_meV_per_atom": 62, "magnetic_order": "ferromagnetic", "kind_of_order_is_decided_in_this_method": false}, "notes_on_the_results": {"notes": ["Within 1.5 eV of the Fermi level the density of states, per eV and atom and averaged over about 0.1 eV, is highest (0.71) at −1.40 eV. Within 1.5 eV of the Fermi level it is lowest (0.029) at +0.10 eV.", "The remaining notes are on the crystal's structure and ground state.", "The magnetic order is undecided, since the lowest states are too close to rank with confidence.", "The electrons with a U may settle in several states, and this is the lowest that a search found in this cell.", "The crystal comes out as a metal with its U, which suits insulators: a U favours moments, and an order of charges or orbitals that would open a gap can be missed."]}, "run_times": {"this_property": ["Our DFT code, r²SCAN+U single point with density of states (24 atoms, 224 k-points, 1,260-point k-mesh for the density of states, spin-polarised): 14 min on 16 vCPUs (Intel Xeon)."]}}